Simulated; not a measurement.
{"molecule": "ScCl", "what": "The cross section and rate for the ionisation of scandium monochloride by electrons, with its polarisability, in the gas", "formula": "ClSc", "about": "Each species is calculated as one molecule in vacuum, in its lowest form found. Molecules are chosen to fill series, and some have never been made.", "series": ["The ions of MCl, in the gas", "The ions of ScX, in the gas", "The ions of ScClₙ, in the gas"], "method": {"structure": "The lowest form found of the neutral, a singlet, from starts that the learned potential OrbMol-v2 proposed. It was relaxed in ωB97X-D3(BJ), in PySCF.", "cross_section": "The binary-encounter-Bethe (BEB) model of Kim and Rudd (Phys. Rev. A 50, 3954), a formula with no fitted constant, on the binding and kinetic energies of Hartree–Fock orbitals from PySCF 2.15.1. Those are in def2-TZVP. The level with the largest share (98%) of the orbital that ωB97X-D3(BJ)'s ion lacks is moved to ωB97M-V's vertical ionisation energy, as is any that lies above that, and the others keep Hartree–Fock's energies, which are often too deep. The rates depend strongly on those levels, so they're rougher than the peak. It's the total over all the ions that a collision gives, but leaves out excitation followed by autoionisation. Orbitals of like energies are listed together. Atoms beyond Ne have that basis uncontracted, and SBKJC core potentials, after Huo and Kim (Chem. Phys. Lett. 319, 576). Ionisation from those cores is left out.", "on_G₀W₀'s_levels": "The same sum, on ωB97X-D3(BJ)'s orbitals in that basis, with their binding energies from PySCF's G₀W₀ (density-fitted, by analytic continuation), and with no level moved. Each estimates a band of the photoelectron spectrum, without spin–orbit coupling, though beyond about 20 eV a real band often breaks up into satellites. Levels that DFT puts deeper than 40 eV only keep DFT's energies, and are marked so. A level's make-up is Löwdin's, in the free atoms' orbitals. Each spin has levels of its own, which only roughly stand for the ion's multiplets.", "dipole_and_polarisability": "ωB97M-V without its VV10 term, in PySCF, with all electrons in x2c-TZVPPall and diffuse functions. The polarisability is the electronic part alone, from the dipole in small static fields."}, "checks_against_measurements": ["On 1 measured peak cross section of a transition metal's compound, BEB on Hartree–Fock's levels is off by 0.30 Å² (2.0%), but that is too few to judge. BEB on G₀W₀'s levels is off by 9.7%.", "The rates, and the cross sections away from the peak, aren't checked.", "On 23 measured first photoelectron bands of transition metals' compounds (mostly closed shells), G₀W₀ is off by a mean of 0.25 eV (2.6%) and at most 0.7 eV, which passes the limit of 5% that was set beforehand. Their deeper levels aren't checked.", "On 16 measured polarisabilities (of hydrides, halides, three metallocenes and OsO4), ωB97M-V is off by a mean of 0.31 Å³ (3.6%), which passes the limit of 6% that was set beforehand, as do its trends. It had no case like this one, so this counts as unchecked."], "doubts": ["Some of these results are doubtful; see the notes after them."], "vertical_ionisation_energy_eV": {"ωB97M-V": 6.47, "PBE0-D3(BJ)": 6.43, "r²SCAN-D4": 6.49, "B2GP-PLYP-D3(BJ)": 6.51, "CCSD(T)": 6.68}, "Hartree–Fock_orbitals_[binding_eV,kinetic_eV,electrons]": [[6.9, 25.8, 2, "moved to the ionisation energy"], [12.0, 22.3, 4], [13.0, 26.4, 2], [28.2, 15.9, 2], [44.9, 57.0, 6], [72.6, 32.6, 2]], "BEB_cross_section_Å²": {"8 eV": 0.662, "10 eV": 1.47, "12 eV": 2.1, "15 eV": 3.58, "20 eV": 5.49, "30 eV": 7.43, "50 eV": 8.47, "70 eV": 8.39, "100 eV": 7.79, "200 eV": 5.84, "500 eV": 3.31, "1000 eV": 1.98}, "its_peak": {"eV": 56, "Å²": 8.5}, "BEB_rate_coefficient_for_Maxwellian_electrons_m³_per_s": {"kT = 2 eV": {"value": 1.6e-15, "with_the_methods'_highest_and_lowest_ionisation_energies": [1.4e-15, 1.7e-15]}, "kT = 3 eV": {"value": 6.8e-15, "with_the_methods'_highest_and_lowest_ionisation_energies": [6.2e-15, 6.9e-15]}, "kT = 5 eV": {"value": 2.6e-14, "with_the_methods'_highest_and_lowest_ionisation_energies": [2.4e-14, 2.6e-14]}, "kT = 10 eV": {"value": 8.8e-14, "with_the_methods'_highest_and_lowest_ionisation_energies": [8.5e-14, 8.9e-14]}}, "on_G₀W₀'s_levels": {"G₀W₀_levels_[binding_eV,kinetic_eV,electrons,make-up]": [[6.6, 33.1, 2, "61% Sc 4s, 31% Sc 3d"], [11.3, 22.9, 4, "92% Cl 3p"], [12.1, 27.8, 2, "89% Cl 3p"], [23.6, 16.1, 2, "90% Cl 3s"], [39.2, 56.4, 6, "99% Sc 3p"], [62.2, 32.2, 2, "99% Sc 3s", "DFT's"]], "BEB_cross_section_Å²": {"8 eV": 0.504, "10 eV": 1.18, "12 eV": 1.87, "15 eV": 3.45, "20 eV": 5.4, "30 eV": 7.48, "50 eV": 8.72, "70 eV": 8.72, "100 eV": 8.16, "200 eV": 6.18, "500 eV": 3.52, "1000 eV": 2.1}, "its_peak": {"eV": 59, "Å²": 8.8}, "BEB_rate_coefficient_for_Maxwellian_electrons_m³_per_s": {"kT = 2 eV": 1.3e-15, "kT = 3 eV": 6.1e-15, "kT = 5 eV": 2.4e-14, "kT = 10 eV": 8.7e-14}, "agreement": "Its first level, at 6.58 eV, is 2% above ωB97M-V's vertical ionisation energy. Its peak is 3% above that on Hartree–Fock's levels, and its rate at kT = 3 eV is 11% below theirs."}, "in_ωB97M-V": {"dipole_moment_D": 3.58, "mean_polarisability_Å³": 15.6}, "atoms_in_ωB97X-D3(BJ)_Å": "Sc 0.000 0.000 0.000; Cl 0.051 0.834 2.100", "notes_on_the_results": {"doubts": ["The methods disagree on the spin of ScCl: the triplet is lower in PBE0-D3(BJ) and r²SCAN-D4, by up to 0.09 eV. The relaxed ScCl is taken as the singlet in every method.", "In ωB97M-V, ScCl is a mixture of spins (⟨S²⟩ is 0.41, against 0.00 for a pure singlet), and no energy is corrected for that.", "The lowest state of ScCl⁺ at the neutral's structure differs from the neutral's by more than one electron's orbital, so a spectrum's first strong band may be another's."]}, "run_times": ["ωB97X-D3(BJ) relaxations of a neutral species, with its vibrations, and its single points in four functionals and with spin–orbit coupling, and its ions at that structure, its Hartree–Fock orbitals and its dipole in small fields, in PySCF (2 atoms): 250 s on 4 vCPUs (AMD EPYC).", "ωB97X-D3(BJ) single points of a neutral and its cation, with the neutral's Hartree–Fock orbitals and G0W0 levels, in PySCF (2 atoms): 25 s on 4 vCPUs (AMD EPYC)."]}